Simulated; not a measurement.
{"formula": "LiGaAs2O7", "space_group": "C2", "property": "surface energy and band edges", "of": {"face": "(1 1 -1)", "terminations": ["O, with As at 1.57 Å beneath it as cut", "O, with O at 0.54 Å, As at 1.04 Å and Li at 1.39 Å beneath it as cut"]}, "method": {"name": "r²SCAN on a slab", "program": "dft"}, "notes": ["The cut isn't flat, but goes round some atoms.", "The slab's two sides differ, so its energy and stress are their means, and any pair of numbers is in the order of the terminations.", "The slab is bare and stoichiometric. A learned potential (PET-OMat) chose its cut.", "The remaining notes are on the crystal's structure and ground state.", "The gap in r²SCAN is typically 20 to 30% too narrow, by our tests."], "caution": "Some of these results are doubtful; see the notes after them.", "values": {"mean_surface_energy_J_per_m2": null, "ionisation_energy_eV": null, "electron_affinity_eV": null}, "structure": {"cell": {"a": 6.654, "b": 8.191, "c": 4.703, "beta": 104.17}, "sites": [["Li", "2a", 0, 0, 0], ["Ga", "2a", 0, 0.3752, 0], ["As", "4c", 0.2151, 0.7152, 0.4065], ["O", "2b", 0, 0.8014, 0.5], ["O", "4c", 0.1067, 0.1946, 0.2736], ["O", "4c", 0.1631, 0.5308, 0.2633], ["O", "4c", 0.25, 0.3578, 0.8336]], "relaxed_in": "r²SCAN", "starting_structure": "a calculated one from the Materials Project", "slab": {"atoms": 55, "thickness_A": 18.8, "surface_cell": {"a": 5.28, "b": 6.5, "gamma": 106.1}}}, "ground_state": {"method": "r²SCAN", "program": "dft", "energy_above_hull_meV_per_atom": 0, "magnetic_order": "none"}, "notes_on_the_results": {"notes": ["As cut, the slab has an electric field inside, from a polar cut or from charge that passes between its sides, and it wasn't relaxed. Another termination of this face needn't have one. Such a field tilts a slab's levels, and makes its energy depend on its thickness. So its figures are unreliable, and none is given as a value.", "The cut breaks 9.1 Ga–O (1.92 to 2.01 Å) and 3.0 Li–O (2.02 Å) bonds per nm², besides 9.1 Li–O (2.83 to 2.86 Å) contacts, for the two new faces together."], "on_the_method": {"known_error": "None applies, since it gives no value."}}, "run_times": {"this_property": ["The learned potential PET-OMat, first guess at the structure, which DFT may not use (11 atoms): 12 s on 4 vCPUs (AMD EPYC).", "The learned potential PET-OMat, screening and relaxations of candidate slabs, 4 runs (at most 128 atoms): from 2.1 min (1 face) to 20 min (14 faces) on 16 vCPUs, summing to 27 min.", "r²SCAN single point, 15 runs: from 15 s (33 atoms, 16 k-points, cell with vacuum) to 2.8 min (55 atoms, 99 k-points, cell with vacuum) on 16 vCPUs, summing to 14 min.", "r²SCAN single point, 5 runs: from 10 s (11 atoms, 90 k-points) to 30 s (66 atoms, 4 k-points, cell with vacuum) on 4 vCPUs (AMD EPYC), summing to 80 s.", "r²SCAN relaxation in a fixed cell, 7 runs (cell with vacuum): from 18 s (33 atoms, 12 k-points, 8 steps) to 4.1 min (121 atoms, 6 k-points, 16 steps) on 16 vCPUs, summing to 9.3 min.", "r²SCAN single point with band energies, 3 runs (cell with vacuum): from 1.7 min (110 atoms, 12 k-points, bands at 16 k-points) to 2.9 min (121 atoms, 6 k-points, bands at 17 k-points) on 16 vCPUs (AMD EPYC), summing to 6.8 min.", "r²SCAN single point with band energies, 2 runs (11 atoms, bands at 1 k-point): 7 s (75 k-points) and 8 s (48 k-points) on 4 vCPUs (AMD EPYC).", "HSE06 single point with band energies (11 atoms, 48 k-points, bands at 3 k-points): 14 s on 16 vCPUs (AMD EPYC).", "HSE06 single point (66 atoms, 4 k-points, cell with vacuum): 68 s on 16 vCPUs (AMD EPYC).", "Together these used 16 vCPU-hours.", "These runs were for 5 cuts of its faces together."]}}